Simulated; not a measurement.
{"series": "Ti(N(CH3)2)2Cl2* → Ti(CH3NCH2)(N(CH3)2)Cl2* + H*, on the clean faces of conductors", "what_changes": "the face", "about": "These values are gathered from the members' own records, and the series may have further members that aren't given here. A pair of members is compared in the methods that have both. The methods disagree on it if two put it in opposite orders, each by more than any stated margin, and it's otherwise too close to tell if one is within that margin. Signs are counted likewise. A percentage is null where the mean size is within the margin. Agreement between methods doesn't show that they're right.", "quantities": [{"quantity": "the reaction's energy, in eV", "methods_and_checks": ["Plane-wave PAW DFT. rev-vdW-DF2 made the structures and vibrations, from starts that learned potentials proposed, and r²SCAN+rVV10, optB88-vdW and RPBE are single points on those structures. optB88-vdW is close kin to rev-vdW-DF2, so their agreement shows little, and RPBE has no dispersion, so it binds large fragments too weakly. A star marks what is adsorbed. Each fragment is alone in its cell on a clean face, where a film that grows is crowded and rough. Energies are electronic, with no zero-point energy unless they say so. Against 9 binding energies of H, O and small molecules on Ru, Rh and Ir, derived from measurements, the mean absolute error was 0.33 eV (29% of the mean size) in rev-vdW-DF2, 0.49 (43%) in r²SCAN+rVV10, 0.33 (29%) in optB88-vdW and 0.29 (25%) in RPBE. In rev-vdW-DF2, all of them were too strong. RPBE's error is mostly that of NH₃ and two alkanes, which it binds too weakly or not at all. In rev-vdW-DF2, 7 differences between them of over 0.2 eV (0.61 on average) were 25% off, and 100% had the right sign. So rev-vdW-DF2 missed our pass mark (0.2 eV and 25%, with differences under 50% off and 85% right in sign). Trends between faces are barely tested. No measured case had a halogen, a precursor or a large ligand, or was on Mo or a compound. In all 26 whole reactions that were checked against tabulated enthalpies (of metal halides, carbonyls and RuO₄), all four methods put the way from the gaseous precursor to the film too far uphill, by a mean 1.6 to 1.9 eV a molecule (47% to 57% of the mean size). Their spread doesn't show this error, and how it's shared among the steps is unknown."], "members": [{"member": "Al₃Ti(110)", "rev-vdW-DF2": 0.49, "r²SCAN+rVV10": 0.53, "optB88-vdW": 0.5, "RPBE": 0.61}, {"member": "C49-TiSi₂(021)", "rev-vdW-DF2": -0.24, "r²SCAN+rVV10": -0.3, "optB88-vdW": -0.19, "RPBE": 0.13}, {"member": "C54-TiSi₂(111)", "rev-vdW-DF2": 0.46, "r²SCAN+rVV10": 0.54, "optB88-vdW": 0.59, "RPBE": 0.88}, {"member": "C54-TiSi₂(131)", "rev-vdW-DF2": -0.11, "r²SCAN+rVV10": -0.05, "optB88-vdW": -0.08, "RPBE": 0.04}, {"member": "TiN(100)", "rev-vdW-DF2": 1.1, "r²SCAN+rVV10": 0.97, "optB88-vdW": 1.06, "RPBE": 0.81}, {"member": "Ti₅Si₃(0001)", "note": "Ti(N(CH3)2)2Cl2* has no spin in r²SCAN+rVV10, which would make the slab a stronger magnet. Its energy includes rev-vdW-DF2's change with spin less the clean slab's, of 0.00 eV. Ti(CH3NCH2)(N(CH3)2)Cl2* has no spin in r²SCAN+rVV10, which would make the slab a stronger magnet. Its energy includes rev-vdW-DF2's change with spin less the clean slab's, of -0.04 eV. Ti(CH3NCH2)(N(CH3)2)Cl2* had the program's warning on its electronic state: changed order, unconfirmed state. H* has no spin in r²SCAN+rVV10, which would make the slab a stronger magnet. Its energy includes rev-vdW-DF2's change with spin less the clean slab's, of -0.03 eV. H* had the program's warning on its electronic state: changed order, unconfirmed state.", "rev-vdW-DF2": -1.22, "r²SCAN+rVV10": -1.22, "optB88-vdW": -1.1, "RPBE": -0.89}, {"member": "γ-TiAl(110)", "rev-vdW-DF2": 0.0, "r²SCAN+rVV10": -0.02, "optB88-vdW": 0.06, "RPBE": 0.3}], "agreement": {"margin": 0.05, "all methods but RPBE": {"on_each_member's_sign": {"agree": 5, "disagree": 0, "too_close_to_tell": 2}, "on_each_pair's_order": {"agree": 19, "disagree": 0, "too_close_to_tell": 2}}, "all methods": {"on_each_member's_sign": {"agree": 4, "disagree": 1, "too_close_to_tell": 2}, "on_each_pair's_order": {"agree": 17, "disagree": 2, "too_close_to_tell": 2}}, "r²SCAN+rVV10 against rev-vdW-DF2": {"on_each_member's_sign": {"agree": 5, "disagree": 0, "too_close_to_tell": 2}, "on_each_pair's_order": {"agree": 19, "disagree": 0, "too_close_to_tell": 2}, "mean_difference": -0.00429, "mean_absolute_difference_as_percent_of_the_mean_size": 10.8, "mean_absolute_difference_in_changes_between_members_as_percent_of_their_mean_size": 10.3}, "optB88-vdW against rev-vdW-DF2": {"on_each_member's_sign": {"agree": 6, "disagree": 0, "too_close_to_tell": 1}, "on_each_pair's_order": {"agree": 20, "disagree": 0, "too_close_to_tell": 1}, "mean_difference": 0.0514, "mean_absolute_difference_as_percent_of_the_mean_size": 12.2, "mean_absolute_difference_in_changes_between_members_as_percent_of_their_mean_size": 8.5}, "RPBE against rev-vdW-DF2": {"on_each_member's_sign": {"agree": 4, "disagree": 1, "too_close_to_tell": 2}, "on_each_pair's_order": {"agree": 18, "disagree": 2, "too_close_to_tell": 1}, "mean_difference": 0.2, "mean_absolute_difference_as_percent_of_the_mean_size": 54.7, "mean_absolute_difference_in_changes_between_members_as_percent_of_their_mean_size": 31.3}}}, {"quantity": "the barrier, as the rise from the reactants to the highest of them, the top and the products, in eV", "methods_and_checks": ["Plane-wave PAW DFT. rev-vdW-DF2 made the structures and vibrations, from starts that learned potentials proposed, and r²SCAN+rVV10, optB88-vdW and RPBE are single points on those structures. optB88-vdW is close kin to rev-vdW-DF2, so their agreement shows little, and RPBE has no dispersion, so it binds large fragments too weakly. A star marks what is adsorbed. Each fragment is alone in its cell on a clean face, where a film that grows is crowded and rough. Energies are electronic, with no zero-point energy unless they say so. Against 15 barriers of small molecules on Ru, Rh, Ir and NiAl, derived from measurements (three are those of functionals that match molecular beams, one of them RPBE), the mean absolute error was 0.41 eV (46% of the mean size) in rev-vdW-DF2, 0.50 (55%) in r²SCAN+rVV10, 0.35 (39%) in optB88-vdW and 0.16 (18%) in RPBE. On average rev-vdW-DF2 put the 7 from the gas 0.56 eV (77%) too low, the 5 splittings on the surface 0.29 eV (31%) too low and the 3 recombinations 0.28 eV (22%) too high. In rev-vdW-DF2, 29 differences between them of over 0.2 eV (0.87 on average) were 58% off, and 86% had the right sign. So rev-vdW-DF2 missed our pass mark (0.2 eV and 25%, with differences under 50% off and 85% right in sign). RPBE met it. Trends between faces are barely tested. No measured case had a halogen, a precursor or a large ligand, or was on Mo or a silicide. In all 26 whole reactions that were checked against tabulated enthalpies (of metal halides, carbonyls and RuO₄), all four methods put the way from the gaseous precursor to the film too far uphill, by a mean 1.6 to 1.9 eV a molecule (47% to 57% of the mean size). Their spread doesn't show this error, and how it's shared among the steps is unknown."], "members": [{"member": "Al₃Ti(110)", "rev-vdW-DF2": 1.61, "r²SCAN+rVV10": 1.68, "optB88-vdW": 1.67, "RPBE": 1.71}, {"member": "C49-TiSi₂(021)", "rev-vdW-DF2": 0.75, "r²SCAN+rVV10": 0.75, "optB88-vdW": 0.82, "RPBE": 1.04}, {"member": "C54-TiSi₂(111)", "rev-vdW-DF2": 1.23, "r²SCAN+rVV10": 1.31, "optB88-vdW": 1.37, "RPBE": 1.34}, {"member": "C54-TiSi₂(131)", "note": "On PET-MAD the molecule broke as it landed in 18 of 112 tries, so it probably also has a faster way to split than this one.", "rev-vdW-DF2": 0.97, "r²SCAN+rVV10": 1.14, "optB88-vdW": 1.02, "RPBE": 1.02}, {"member": "TiN(100)", "rev-vdW-DF2": 1.7, "r²SCAN+rVV10": 1.84, "optB88-vdW": 1.74, "RPBE": 1.34}, {"member": "Ti₅Si₃(0001)", "note": "Ti(N(CH3)2)2Cl2* has no spin in r²SCAN+rVV10, which would make the slab a stronger magnet. Its energy includes rev-vdW-DF2's change with spin less the clean slab's, of 0.00 eV. Ti(CH3NCH2)(N(CH3)2)Cl2* has no spin in r²SCAN+rVV10, which would make the slab a stronger magnet. Its energy includes rev-vdW-DF2's change with spin less the clean slab's, of -0.04 eV. Ti(CH3NCH2)(N(CH3)2)Cl2* had the program's warning on its electronic state: changed order, unconfirmed state. H* has no spin in r²SCAN+rVV10, which would make the slab a stronger magnet. Its energy includes rev-vdW-DF2's change with spin less the clean slab's, of -0.03 eV. H* had the program's warning on its electronic state: changed order, unconfirmed state. The top has no spin in r²SCAN+rVV10, which would make the slab a stronger magnet. Its energy includes rev-vdW-DF2's change with spin less the clean slab's, of -0.04 eV. The top had the program's warning on its electronic state: changed order, unconfirmed state. On PET-MAD the molecule broke as it landed in 26 of 112 tries, so it probably also has a faster way to split than this one.", "rev-vdW-DF2": 0.47, "r²SCAN+rVV10": 0.6, "optB88-vdW": 0.59, "RPBE": 0.71}, {"member": "γ-TiAl(110)", "rev-vdW-DF2": 1.35, "r²SCAN+rVV10": 1.41, "optB88-vdW": 1.42, "RPBE": 1.48}], "agreement": {"margin": 0.05, "all methods but RPBE": {"on_each_member's_sign": {"agree": 7, "disagree": 0}, "on_each_pair's_order": {"agree": 20, "disagree": 0, "too_close_to_tell": 1}}, "all methods": {"on_each_member's_sign": {"agree": 7, "disagree": 0}, "on_each_pair's_order": {"agree": 16, "disagree": 2, "too_close_to_tell": 3}}, "r²SCAN+rVV10 against rev-vdW-DF2": {"on_each_member's_sign": {"agree": 7, "disagree": 0}, "on_each_pair's_order": {"agree": 21, "disagree": 0}, "mean_difference": 0.0929, "mean_absolute_difference_as_percent_of_the_mean_size": 8.0, "mean_absolute_difference_in_changes_between_members_as_percent_of_their_mean_size": 12.6}, "optB88-vdW against rev-vdW-DF2": {"on_each_member's_sign": {"agree": 7, "disagree": 0}, "on_each_pair's_order": {"agree": 20, "disagree": 0, "too_close_to_tell": 1}, "mean_difference": 0.0786, "mean_absolute_difference_as_percent_of_the_mean_size": 6.8, "mean_absolute_difference_in_changes_between_members_as_percent_of_their_mean_size": 7.8}, "RPBE against rev-vdW-DF2": {"on_each_member's_sign": {"agree": 7, "disagree": 0}, "on_each_pair's_order": {"agree": 17, "disagree": 2, "too_close_to_tell": 2}, "mean_difference": 0.08, "mean_absolute_difference_as_percent_of_the_mean_size": 15.8, "mean_absolute_difference_in_changes_between_members_as_percent_of_their_mean_size": 40.8}}}]}